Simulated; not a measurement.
{"series": "Capture at the levels of C_N–C_N in β-Si₃N₄", "what_changes": "the charge", "about": "These values are gathered from the members' own records, and the series may have further members that aren't given here. A pair of members is compared in the methods that have both. The methods disagree on it if two put it in opposite orders, each by more than any stated margin, and it's otherwise too close to tell if one is within that margin. Signs are counted likewise. A percentage is null where the mean size is within the margin. Agreement between methods doesn't show that they're right.", "quantities": [{"quantity": "the level above the valence band, in eV", "methods_and_checks": ["DFT, in supercells of 120 to 224 sites, with the screened hybrid HSE06, r²SCAN with 1/ε∞ of exact exchange (DD-r²SCAN), the middle-range hybrid HISS and plain r²SCAN. Each has its own band edges and its own curves, along the line between the two charges' minima. A small v is a vacancy. HSE06's levels passed their lab check, missing 55 measured ones, mostly in Si, Ge and GaN, by 0.13 eV on average (10% of the gap), while HISS's and r²SCAN's failed it. HSE06's differences within a host missed by 0.14 eV, nearly their own mean size, its only three in oxides were about 0.4 eV too shallow, and no gate oxide or silicon nitride was checked."], "members": [{"member": "(0/-1)", "note": "It lies on site 1 of N's 2 kinds (3 Si at a mean 1.73 Å in the crystal) and site 1 of N's 2 kinds (3 Si at a mean 1.73 Å in the crystal). -1 is never the stable charge. Its own record has further notes.", "HSE06": 3.94, "DD-r²SCAN": 4.33, "HISS": 4.44, "r²SCAN": 3.08}, {"member": "(-1/-2)", "note": "It lies on site 2 of N's 2 kinds (3 Si at a mean 1.74 Å in the crystal) and site 2 of N's 2 kinds (3 Si at a mean 1.74 Å in the crystal). -1 is never the stable charge. Its own record has further notes.", "HSE06": 2.8, "DD-r²SCAN": 3.36, "HISS": 3.28, "r²SCAN": 2.27}], "agreement": {"margin": 0.03, "all methods": {"on_each_member's_sign": {"disagree": 0}, "on_each_pair's_order": {"disagree": 0}}, "DD-r²SCAN against HSE06": {"on_each_member's_sign": {"disagree": 0}, "on_each_pair's_order": {"disagree": 0}, "mean_difference": 0.475, "mean_absolute_difference_as_percent_of_the_mean_size": 14.1, "mean_absolute_difference_in_changes_between_members_as_percent_of_their_mean_size": 14.9}, "HISS against HSE06": {"on_each_member's_sign": {"disagree": 0}, "on_each_pair's_order": {"disagree": 0}, "mean_difference": 0.49, "mean_absolute_difference_as_percent_of_the_mean_size": 14.5, "mean_absolute_difference_in_changes_between_members_as_percent_of_their_mean_size": 1.8}, "r²SCAN against HSE06": {"on_each_member's_sign": {"disagree": 0}, "on_each_pair's_order": {"disagree": 0}, "mean_difference": -0.695, "mean_absolute_difference_as_percent_of_the_mean_size": 20.6, "mean_absolute_difference_in_changes_between_members_as_percent_of_their_mean_size": 28.9}}}, {"quantity": "the mean of the two charges' relaxation energies, in eV", "methods_and_checks": ["DFT, in supercells of 120 to 224 sites, with the screened hybrid HSE06, r²SCAN with 1/ε∞ of exact exchange (DD-r²SCAN), the middle-range hybrid HISS and plain r²SCAN. Each has its own band edges and its own curves, along the line between the two charges' minima. A small v is a vacancy. These missed their lab check: 20 in HSE06, mostly in GaN, were too large by 0.17 eV on average (53% of their mean), as an offset and not a factor, though changes within a host were good to 28%."], "members": [{"member": "(0/-1)", "note": "It lies on site 1 of N's 2 kinds (3 Si at a mean 1.73 Å in the crystal) and site 1 of N's 2 kinds (3 Si at a mean 1.73 Å in the crystal). -1 is never the stable charge. Its own record has further notes.", "HSE06": 2.17, "DD-r²SCAN": 2.3, "HISS": 2.39, "r²SCAN": 2.07}, {"member": "(-1/-2)", "note": "It lies on site 2 of N's 2 kinds (3 Si at a mean 1.74 Å in the crystal) and site 2 of N's 2 kinds (3 Si at a mean 1.74 Å in the crystal). -1 is never the stable charge. Its own record has further notes.", "HSE06": 0.68, "DD-r²SCAN": 0.73, "HISS": 0.77, "r²SCAN": 0.64}], "agreement": {"margin": 0.03, "all methods": {"on_each_member's_sign": {"disagree": 0}, "on_each_pair's_order": {"disagree": 0}}, "DD-r²SCAN against HSE06": {"on_each_member's_sign": {"disagree": 0}, "on_each_pair's_order": {"disagree": 0}, "mean_difference": 0.09, "mean_absolute_difference_as_percent_of_the_mean_size": 6.3, "mean_absolute_difference_in_changes_between_members_as_percent_of_their_mean_size": 5.4}, "HISS against HSE06": {"on_each_member's_sign": {"disagree": 0}, "on_each_pair's_order": {"disagree": 0}, "mean_difference": 0.155, "mean_absolute_difference_as_percent_of_the_mean_size": 10.9, "mean_absolute_difference_in_changes_between_members_as_percent_of_their_mean_size": 8.7}, "r²SCAN against HSE06": {"on_each_member's_sign": {"disagree": 0}, "on_each_pair's_order": {"disagree": 0}, "mean_difference": -0.07, "mean_absolute_difference_as_percent_of_the_mean_size": 4.9, "mean_absolute_difference_in_changes_between_members_as_percent_of_their_mean_size": 4.0}}}, {"quantity": "the classical barrier to capturing an electron, in eV, where the level is in the gap and the curves give one under 2.5", "methods_and_checks": ["DFT, in supercells of 120 to 224 sites, with the screened hybrid HSE06, r²SCAN with 1/ε∞ of exact exchange (DD-r²SCAN), the middle-range hybrid HISS and plain r²SCAN. Each has its own band edges and its own curves, along the line between the two charges' minima. A small v is a vacancy. These missed their lab check: half of 16 in HSE06 were 0.12 to 2.3 eV where the measured activation energy is under 0.09, so a high one doesn't show that the real capture is slow."], "members": [{"member": "(0/-1)", "note": "It lies on site 1 of N's 2 kinds (3 Si at a mean 1.73 Å in the crystal) and site 1 of N's 2 kinds (3 Si at a mean 1.73 Å in the crystal). -1 is never the stable charge. Its own record has further notes. HSE06's, DD-r²SCAN's, HISS's and r²SCAN's rest on an extended curve.", "HSE06": 0.06, "DD-r²SCAN": 0.0, "HISS": 0.04, "r²SCAN": 0.04}, {"member": "(-1/-2)", "note": "It lies on site 2 of N's 2 kinds (3 Si at a mean 1.74 Å in the crystal) and site 2 of N's 2 kinds (3 Si at a mean 1.74 Å in the crystal). -1 is never the stable charge. Its own record has further notes."}]}]}